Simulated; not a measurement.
{"material": "amorphous SiO₂/largely crystalline HfO₂ with an oxide layer of B, at 10.9×10¹⁴ cations/cm²", "family": "thinner and thicker dipole layers between amorphous silica and largely crystalline hafnia", "design": {"dopant": "B", "codopant": null, "share": 50, "cations": 12}, "added_cations_1e14_per_cm2": {"B": 10.88}, "method": "Learned potentials made this structure. NEP89 quenched the two films, and PET-MAD relaxed them, and then, with every mass set to 25 u, melted the middle of the stack at 5000 K, held it at 3200 K for 4.5 ps, cooled it to 1400 K in 9 ps and then to 100 K, and relaxed it. r²SCAN at 500 eV (PAW, Γ point, dipole correction) then relaxed it for up to 12 steps, towards 0.12 eV/Å. Atoms tagged 0 stayed where the potentials put them, and those tagged 2 moved as one body. The undoped stacks' and crystalline oxides' values were calculated beforehand in the DFT code, with the same PAW files. A threshold shift is the vacuum step of a blank, which is the same stack with a layer of HfO₂, less this stack's. The blank's layer has as many cations as this one. What HSE06 adds to the blank is taken from a blank with eight. No cell was tested for whether bonds still join the silica to the hafnia.", "check_against_measurements": "At this dose the method failed its check. With La, Al and Y, mean shifts from the blank were 0.37 V off, where predicting no shift gives 0.29, though the three came out in the measured order. From the stack with no layer, which wasn't the check's zero, they were 0.20 V off. The measured values were interpolated or scaled from other doses, and the other elements and quantities are unchecked at this one. No measured shift was compared for B.", "limits": "There is no silicon channel, gate metal or fixed charge, and the layer was put at the interface by hand. The potentials have no explicit long-range electrostatics. PET-MAD's energies favour large dipoles more than r²SCAN's do, so it probably exaggerates differences between layers. The slab's free faces can set its gap. The melt's height is fixed by an assumed volume for each oxide, which the added thickness mostly repeats.", "note": "This is one small glass. Its step scatters from glass to glass by 0.6 to 1.2 V, depending on the layer, so only the mean of many is a prediction. A state's shares are as the DFT code divides it among the atoms, and another division would give other shares.", "zero_of_the_shifts": "The blank only adds HfO₂ to HfO₂, which should shift nothing, yet its vacuum step lies 0.41 ± 0.05 V from that of the stack with no layer, for an unknown cause. So the zero of these shifts is unsure by about that much, and those from the blank were mostly more negative than the measured ones. This layer's mean shift is negative from the blank and positive from the stack with no layer, so the calculation doesn't show which way it moves a threshold.", "threshold_shift_of_all_cells_V": {"mean": -0.184, "standard_error": 0.105, "cells": 127, "mean_from_the_stack_with_no_layer": 0.22}, "r2SCAN": {"vacuum_step_hafnia_less_silica_eV": -1.924, "slab_gap_eV": 3.372, "highest_filled_state_shares": {"O": 0.94, "Si": 0.0, "Hf": 0.02, "B": 0.03}, "lowest_empty_state_shares": {"O": 0.44, "Si": 0.0, "Hf": 0.56, "B": 0.0}, "threshold_shift_V": 0.04, "largest_force_left_eV_per_angstrom": 0.087, "dopants": {"B": {"effective_coordination_number": 2.97, "oxygen_bond_angstrom": 1.367, "share_of_its_oxygens_on_Si": 0.21, "share_of_its_oxygens_on_Hf": 0.57}}, "Si_O_Si_bridges": 44, "oxygens_on_one_Si": 8, "O_O_bonds": 0}, "structure_from_the_learned_potentials": {"cell_angstrom": [10.5, 10.5, 30.0], "elements": "O O O Si O O O Si Si Si O O O O Si O O O O O O O O O O Si Si O O O Si Si O Si O O Si O O O Si Si Si O Si O O Si O O O O O O O O Si O Si O O Si Si O Si O Si Si O Si O O O Hf O O Hf O O Hf O O O Hf O O Hf Hf Hf O O Hf Hf O O O Hf Hf O O O O O O O Hf O Hf Hf Hf O O O O O O O Hf O O Hf O O Hf O Hf O O O Hf Hf O Hf O O O O O O O O Hf Hf O O B O O B O B O B O O O O O B O B O O O O B B O O B B O B B", "tags": "100111011010110110000010100110101110001000001010011100100010110000110111221221111112122221112211212222122111121212221111221121111111212112222121111111111111111111111111111111", "positions_angstrom": [[8.949, 9.957, 11.914], [8.244, 7.063, 5.308], [1.873, 1.411, 7.127], [1.867, 3.084, 11.444], [1.001, 4.06, 15.443], [2.705, 6.311, 10.176], [1.326, 9.439, 7.396], [6.936, 6.576, 10.763], [9.773, 2.601, 9.775], [7.905, 9.722, 8.604], [5.565, 4.891, 15.282], [9.821, 8.393, 6.586], [7.724, 5.897, 15.345], [2.904, 1.939, 11.973], [4.308, 3.884, 6.517], [1.792, 10.162, 12.435], [5.215, 3.62, 10.575], [9.495, 9.501, 8.933], [7.973, 9.884, 5.393], [5.726, 4.216, 5.793], [7.394, 2.097, 5.66], [3.8, 10.243, 7.622], [5.254, 3.638, 13.31], [7.485, 3.846, 7.71], [7.333, 5.935, 9.335], [7.238, 3.66, 6.097], [0.405, 1.994, 6.877], [0.506, 2.489, 10.805], [6.756, 5.349, 11.84], [1.698, 5.361, 7.863], [3.894, 6.858, 11.156], [2.68, 9.256, 8.244], [2.646, 3.803, 10.225], [1.827, 8.956, 11.374], [8.616, 1.653, 10.382], [7.784, 0.582, 7.723], [1.443, 4.853, 6.333], [3.001, 4.612, 5.822], [1.481, 4.015, 12.695], [8.394, 4.509, 5.318], [8.338, 4.94, 8.568], [3.43, 1.327, 7.517], [1.965, 6.646, 8.802], [0.536, 7.417, 8.859], [9.286, 8.367, 12.081], [4.382, 4.26, 8.12], [9.262, 4.143, 9.64], [0.031, 8.687, 7.989], [7.431, 8.528, 7.565], [2.209, 9.483, 9.845], [3.136, 8.093, 11.863], [8.174, 7.542, 11.178], [0.649, 3.451, 6.24], [0.347, 5.81, 5.53], [7.144, 9.994, 9.99], [4.195, 2.248, 6.43], [9.213, 5.822, 5.845], [9.158, 5.789, 7.472], [5.375, 4.492, 11.936], [9.852, 1.128, 5.996], [4.174, 5.584, 12.111], [2.66, 0.824, 13.114], [8.248, 0.815, 6.169], [3.086, 7.684, 8.184], [8.273, 8.459, 6.15], [10.147, 2.132, 8.272], [1.78, 4.645, 14.161], [4.028, 3.42, 9.479], [3.798, 1.894, 8.989], [7.919, 0.403, 11.115], [0.356, 8.227, 11.563], [5.416, 7.243, 10.616], [9.3, 1.114, 22.416], [5.376, 9.95, 23.117], [4.022, 0.28, 13.804], [4.102, 2.808, 24.314], [5.575, 6.271, 22.804], [4.684, 7.524, 17.679], [9.462, 7.872, 21.919], [9.918, 3.356, 19.945], [7.536, 3.646, 15.819], [0.135, 7.382, 15.741], [9.756, 9.616, 20.269], [2.996, 7.833, 24.061], [7.178, 9.778, 18.747], [1.208, 4.484, 22.621], [5.469, 2.738, 22.774], [7.93, 1.071, 23.952], [0.538, 6.48, 22.604], [6.709, 6.982, 18.839], [2.513, 9.758, 17.243], [2.771, 7.78, 17.323], [2.756, 4.486, 23.924], [3.556, 9.788, 24.509], [9.202, 3.919, 22.033], [6.81, 9.456, 21.191], [0.137, 2.682, 22.881], [6.782, 10.281, 16.798], [6.175, 8.219, 23.606], [7.024, 6.058, 24.301], [3.962, 4.391, 22.278], [6.49, 4.456, 22.397], [3.239, 3.387, 17.624], [8.89, 9.592, 23.914], [1.301, 8.428, 23.151], [4.612, 2.673, 18.806], [5.908, 2.9, 20.568], [2.569, 1.073, 20.611], [6.623, 0.761, 20.113], [8.151, 7.692, 23.476], [8.328, 1.868, 19.586], [9.298, 2.741, 24.434], [8.322, 4.55, 19.397], [1.625, 2.816, 24.486], [1.726, 6.242, 24.365], [1.28, 0.825, 22.946], [1.978, 5.986, 17.65], [7.927, 8.255, 19.994], [4.91, 10.231, 16.037], [4.567, 5.617, 20.112], [10.387, 9.921, 22.352], [4.029, 7.861, 22.402], [1.488, 9.745, 20.825], [7.82, 2.987, 17.953], [6.313, 0.128, 24.692], [6.486, 5.057, 20.042], [6.074, 4.077, 18.267], [0.716, 2.146, 20.947], [3.214, 2.944, 20.315], [2.762, 4.97, 20.574], [8.682, 7.593, 15.524], [1.071, 4.378, 19.513], [8.062, 4.384, 23.799], [7.135, 6.762, 21.43], [6.593, 1.009, 22.387], [1.71, 6.553, 21.045], [9.936, 3.218, 17.889], [6.823, 2.823, 24.282], [9.454, 6.117, 23.812], [3.979, 1.011, 22.438], [4.181, 6.099, 24.323], [1.422, 4.096, 17.411], [2.855, 1.207, 24.085], [9.111, 7.934, 18.089], [6.76, 8.134, 16.689], [4.686, 4.336, 14.391], [10.278, 9.908, 17.264], [3.368, 4.497, 14.552], [2.038, 0.47, 17.516], [4.56, 0.744, 19.852], [1.094, 1.125, 15.33], [8.078, 1.53, 16.342], [7.851, 2.393, 15.314], [0.817, 8.532, 18.821], [7.847, 2.143, 13.978], [6.31, 0.479, 14.46], [6.825, 0.945, 12.18], [1.588, 1.386, 16.566], [10.166, 8.739, 17.997], [8.517, 9.657, 15.727], [6.989, 1.19, 13.491], [6.206, 1.51, 18.015], [10.399, 0.472, 15.139], [1.293, 6.188, 13.999], [1.769, 1.546, 14.239], [6.915, 4.861, 15.408], [6.032, 7.512, 17.71], [2.473, 7.646, 15.408], [2.032, 0.99, 18.77], [9.727, 10.242, 16.055], [1.294, 7.086, 15.034], [8.991, 7.911, 13.603], [4.969, 0.141, 14.757], [0.567, 9.292, 19.933]]}, "structure_after_r2SCAN": {"cell_angstrom": [10.5, 10.5, 30.0], "elements": "O O O Si O O O Si Si Si O O O O Si O O O O O O O O O O Si Si O O O Si Si O Si O O Si O O O Si Si Si O Si O O Si O O O O O O O O Si O Si O O Si Si O Si O Si Si O Si O O O Hf O O Hf O O Hf O O O Hf O O Hf Hf Hf O O Hf Hf O O O Hf Hf O O O O O O O Hf O Hf Hf Hf O O O O O O O Hf O O Hf O O Hf O Hf O O O Hf Hf O Hf O O O O O O O O Hf Hf O O B O O B O B O B O O O O O B O B O O O O B B O O B B O B B", "tags": "100111011010110110000010100110101110001000001010011100100010110000110111221221111112122221112211212222122111121212221111221121111111212112222121111111111111111111111111111111", "positions_angstrom": [[8.939, 9.978, 11.909], [8.244, 7.063, 5.308], [1.873, 1.411, 7.127], [1.874, 3.146, 11.406], [1.004, 4.16, 15.349], [2.706, 6.334, 10.181], [1.326, 9.439, 7.396], [6.948, 6.592, 10.755], [9.779, 2.613, 9.77], [7.905, 9.722, 8.604], [5.604, 5.112, 15.15], [9.821, 8.393, 6.586], [7.762, 6.038, 15.538], [2.932, 2.007, 11.898], [4.308, 3.884, 6.517], [1.832, 10.22, 12.407], [5.206, 3.626, 10.573], [9.495, 9.501, 8.933], [7.973, 9.884, 5.393], [5.726, 4.216, 5.793], [7.394, 2.097, 5.66], [3.8, 10.243, 7.622], [5.263, 3.68, 13.307], [7.485, 3.846, 7.71], [7.341, 5.947, 9.331], [7.238, 3.66, 6.097], [0.405, 1.994, 6.877], [0.507, 2.53, 10.81], [6.77, 5.36, 11.828], [1.698, 5.361, 7.863], [3.903, 6.886, 11.147], [2.68, 9.256, 8.244], [2.632, 3.842, 10.161], [1.84, 8.989, 11.375], [8.624, 1.662, 10.371], [7.784, 0.582, 7.723], [1.443, 4.853, 6.333], [3.001, 4.612, 5.822], [1.532, 4.119, 12.638], [8.394, 4.509, 5.318], [8.338, 4.94, 8.568], [3.43, 1.327, 7.517], [1.965, 6.646, 8.802], [0.536, 7.417, 8.859], [9.288, 8.393, 12.081], [4.382, 4.26, 8.12], [9.265, 4.154, 9.638], [0.031, 8.687, 7.989], [7.431, 8.528, 7.565], [2.21, 9.498, 9.84], [3.15, 8.121, 11.854], [8.185, 7.555, 11.176], [0.649, 3.451, 6.24], [0.347, 5.81, 5.53], [7.14, 10.003, 9.988], [4.195, 2.248, 6.43], [9.213, 5.822, 5.845], [9.158, 5.789, 7.472], [5.384, 4.513, 11.919], [9.852, 1.128, 5.996], [4.186, 5.606, 12.094], [2.721, 0.889, 13.04], [8.248, 0.815, 6.169], [3.086, 7.684, 8.184], [8.273, 8.459, 6.15], [10.147, 2.132, 8.272], [1.823, 4.758, 14.101], [4.027, 3.42, 9.471], [3.798, 1.894, 8.989], [7.917, 0.42, 11.102], [0.366, 8.271, 11.581], [5.429, 7.26, 10.609], [9.437, 1.338, 22.325], [5.513, 10.175, 23.025], [4.101, 0.346, 13.688], [4.24, 3.032, 24.223], [5.712, 6.496, 22.713], [4.713, 7.681, 17.568], [9.593, 8.094, 21.843], [10.012, 3.556, 19.844], [7.519, 3.762, 15.677], [0.195, 7.543, 15.658], [9.797, 9.818, 20.155], [3.133, 8.058, 23.969], [7.262, 10.014, 18.639], [1.345, 4.708, 22.53], [5.606, 2.962, 22.683], [8.067, 1.296, 23.861], [0.675, 6.705, 22.513], [6.746, 7.21, 18.739], [2.592, 9.965, 17.244], [2.818, 7.994, 17.175], [2.893, 4.711, 23.832], [3.694, 10.013, 24.418], [9.338, 4.15, 21.949], [6.858, 9.688, 21.081], [0.274, 2.907, 22.79], [6.821, 10.5, 16.684], [6.312, 8.444, 23.514], [7.161, 6.283, 24.21], [4.099, 4.616, 22.187], [6.627, 4.681, 22.306], [3.31, 3.571, 17.517], [9.027, 9.817, 23.823], [1.438, 8.653, 23.06], [4.711, 2.954, 18.705], [6.023, 3.104, 20.475], [2.674, 1.28, 20.5], [6.692, 1.005, 20.003], [8.288, 7.917, 23.384], [8.41, 2.08, 19.471], [9.436, 2.966, 24.342], [8.419, 4.753, 19.323], [1.762, 3.041, 24.395], [1.863, 6.467, 24.274], [1.417, 1.05, 22.854], [2.018, 6.187, 17.44], [7.972, 8.506, 19.874], [4.921, 10.361, 15.966], [4.611, 5.649, 19.864], [10.524, 10.146, 22.261], [4.166, 8.086, 22.311], [1.535, 9.955, 20.697], [7.929, 3.189, 17.83], [6.45, 0.353, 24.6], [6.588, 5.305, 19.897], [6.212, 4.302, 18.133], [0.824, 2.381, 20.87], [3.303, 3.14, 20.225], [2.83, 5.143, 20.5], [8.726, 7.744, 15.551], [1.165, 4.585, 19.402], [8.199, 4.609, 23.708], [7.214, 7.0, 21.291], [6.73, 1.234, 22.296], [1.831, 6.775, 20.948], [10.015, 3.439, 17.787], [6.96, 3.048, 24.191], [9.591, 6.342, 23.72], [4.116, 1.236, 22.347], [4.318, 6.324, 24.232], [1.491, 4.296, 17.298], [2.992, 1.432, 23.993], [9.157, 8.107, 17.918], [6.779, 8.368, 16.606], [4.713, 4.449, 14.347], [10.329, 10.081, 17.134], [3.396, 4.584, 14.538], [2.069, 0.672, 17.463], [4.63, 0.978, 19.717], [1.153, 1.263, 15.242], [8.217, 1.707, 16.248], [7.94, 2.536, 15.199], [0.838, 8.706, 18.715], [7.962, 2.249, 13.867], [6.319, 0.75, 14.475], [6.832, 0.987, 12.165], [1.608, 1.54, 16.487], [10.219, 8.917, 17.863], [8.55, 9.831, 15.609], [7.034, 1.336, 13.444], [6.278, 1.743, 17.888], [10.457, 0.628, 15.01], [1.392, 6.314, 13.959], [1.89, 1.646, 14.182], [6.935, 5.022, 15.383], [6.056, 7.719, 17.605], [2.498, 7.933, 15.262], [2.024, 1.219, 18.703], [9.762, 10.417, 15.926], [1.352, 7.265, 14.946], [8.978, 7.943, 13.599], [4.992, 0.288, 14.695], [0.603, 9.495, 19.813]]}, "run_times": ["melt and quench of 2 cells with the learned potential PET-MAD, 64 runs (174 atoms): 2,327 to 4,877 s each on 4 vCPUs (AMD EPYC, Intel Xeon).", "r²SCAN relaxation, 128 runs (174 atoms): 106 to 581 s each on 16 vCPUs (AMD EPYC, Intel Xeon).", "HSE06 single point, 4 runs (174 atoms): 406 to 969 s each on 16 vCPUs (AMD EPYC, Intel Xeon)."]}